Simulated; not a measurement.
{"formula": "Fe2Sn", "space_group": "Pnma", "property": "relaxed structure and formation energy", "method": {"name": "r²SCAN", "program": "dft", "known_error": "On magnetic metals in our tests, it missed measured formation enthalpies by 0.08 eV per atom and volumes by 2% on average. Its competing phases and elements may have used one too. Put on one zero, their energies agreed within 0.13 meV per atom in nine of ten, but about one magnetic run in fifty ended in another state."}, "notes": ["DFT took every step of the relaxation. No distortion of lower symmetry was looked for, except any that an order of spins or orbitals brings, so the crystal may be unstable against one.", "The values with spin–orbit coupling rest on a further run, with no atom moved and the spins started along c. All the others leave it out.", "The hull is built from a list of measured and predicted phases of these elements, in the same method. Most of those were relaxed by a learned potential and then loosely by DFT, which in a few left the potential's cell as it was.", "In our tests the cohesive energies of 22 transition metals missed by 0.4 eV per atom on average, and a compound carries its elements' errors in proportion.", "The states at the Fermi level are averaged over about 0.1 eV.", "A label such as Fe1 counts that element's sites, in the structure's order.", "The formation energy is relative to ferromagnetic bcc Fe and grey Sn.", "r²SCAN puts the magnetic metals Cr, Fe and Co too low in energy beside many of their compounds, so one that has been made can seem unstable, most of all where that element is among its competing phases. In our tests, the formation energies of CoSb, Co₂P, Zr₂Co, HfCo₂, FeGe, FeSi and Cr₃Si lay about 0.1 to 0.2 eV per atom above measured ones, but those of Pt's alloys with Cr or Fe (CrPt₃, FePt, FePt₃ and Fe₃Pt) lay about as far below. r²SCAN puts grey tin, the reference for Sn, about 0.1 eV per atom too far below white tin, the metal (against the real difference in Mehl et al., arXiv:2010.07168). So a metal's formation energy can be about 0.1 eV too high for each Sn atom, as our fit to measured intermetallics also finds, with a wide scatter. That changes its energy above the hull only where elemental Sn is a competing phase.", "r²SCAN can give a metal moments that are too large, or that the real one lacks, and can choose the wrong order."], "caution": "Some of these results are doubtful; see the notes after them.", "structure": {"cell": {"a": 5.226, "b": 4.271, "c": 8.068}, "sites": [["Fe", "4c", 0.1662, 0.25, 0.2148], ["Fe", "4c", 0.127, 0.25, 0.5271], ["Sn", "4c", 0.1352, 0.25, 0.8714]], "relaxed_in": "r²SCAN", "before_relaxation": {"source": "a guess, made by putting other elements into a known structure and scaling its cell", "space_group": "Pnma", "cell": {"a": 5.522, "b": 4.104, "c": 7.779}, "sites": [["Fe", "4c", 0.0445, 0.25, 0.2066], ["Fe", "4c", 0.171, 0.25, 0.5595], ["Sn", "4c", 0.2126, 0.25, 0.886]]}}, "values": {"formation_energy_eV_per_atom": 0.196, "energy_above_hull_meV_per_atom": 196, "cohesive_energy_eV_per_atom": 4.0, "band_gap_eV": 0.0, "states_at_fermi_level_per_eV_per_atom": 0.75, "unenhanced_sommerfeld_coefficient_mJ_per_K2_per_mol_of_atoms": 1.77, "density_g_per_cm3": 8.5, "volume_Å3_per_atom": 15.0, "magnetic_order": "ferromagnetic", "kind_of_order_is_decided_in_this_method": true, "net_moment_μB_per_formula_unit": 5.26, "formation_energy_with_spin_orbit_eV_per_atom": 0.197, "band_gap_with_spin_orbit_eV": 0.0, "states_at_fermi_level_with_spin_orbit_per_eV_per_atom": 0.73, "dimensions_of_bonding": 3, "is_polar": false, "nearest_neighbours_Å": {"Fe–Fe": 2.53, "Fe–Sn": 2.69}, "neighbours": {"Fe1": "6 Fe at 2.53 to 3.10 Å and 5 Sn (2 at 2.69, 2 at 2.74 and 1 at 2.77 Å)", "Fe2": "6 Fe at 2.53 to 3.10 Å and 5 Sn (1 at 2.70, 2 at 2.77 and 2 at 2.78 Å)", "Sn": "10 Fe at 2.69 to 2.78 Å"}, "shortest_distances_of_other_pairs_Å": {"Sn–Sn": 3.27}, "lowest_mixture_of_other_formulas": [{"formula": "Fe", "share_of_atoms": 0.667}, {"formula": "Sn", "share_of_atoms": 0.333}], "energy_above_that_mixture_meV_per_atom": 196}, "measured": ["Measured on Fe2Sn (P63/mmc): volume 13.45 Å³/atom (diffraction)."], "notes_on_the_results": {"notes": ["The crystal's relaxation moved far from the starting structure.", "Started from a learned potential's guess instead, DFT relaxes the crystal into another form, which isn't clearly lower.", "Another structure of this formula, one from the Materials Project in space group Cmcm, lies 21 meV per atom below the crystal. That structure has a formation energy of 0.175 eV per atom and 15.4 Å³ per atom, and is listed with 6 atoms in its primitive cell. On its own mesh of k-points, that structure's gap is zero in r²SCAN."]}, "run_times": {"relaxation_and_ground_state": ["The learned potential PET-OMat, first guess at the structure, which DFT may not use (12 atoms): 9 s on 4 vCPUs (Intel Xeon).", "r²SCAN single point, 4 runs (12 atoms): from 15 s (48 k-points, spin-polarised) to 17 s (252 k-points, light settings) on 4 vCPUs (AMD EPYC), summing to 65 s.", "r²SCAN single point, 46 runs (spin-polarised): from 9 s (12 atoms, 252 k-points, light settings) to 58 s (24 atoms, 288 k-points) on 16 vCPUs (AMD EPYC), summing to 15 min.", "r²SCAN relaxation, 12 runs (spin-polarised): from 18 s (12 atoms, 224 k-points, 5 steps) to 86 s (24 atoms, 120 k-points, 7 steps) on 16 vCPUs (AMD EPYC), summing to 8.2 min.", "r²SCAN single point with band energies (12 atoms, 500 k-points, bands at 240 k-points, spin-polarised): 48 s on 16 vCPUs (AMD EPYC).", "r²SCAN single point with density of states (12 atoms, 108 k-points, 864-point k-mesh for the density of states, spin-polarised): 17 s on 16 vCPUs (AMD EPYC).", "r²SCAN+SOC single point with density of states (12 atoms, 108 k-points, 864-point k-mesh for the density of states): 3.7 min on 16 vCPUs (AMD EPYC).", "Together these used 7.6 vCPU-hours."]}}